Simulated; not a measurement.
{"property": "XPS core-level shifts at a defect", "host": "monoclinic HfO₂", "formula": "HfO2", "space_group": "P2_1/c", "defect": "S on a site of O next to Ta on a site of Hf", "symbol": "S_O–Ta_Hf(+1)", "charge": 1, "series": ["Core-level shifts of S in monoclinic HfO₂", "Core-level shifts of Ta in monoclinic HfO₂", "Core-level shifts of the host's atoms around a guest on a site of O next to Ta on a site of Hf in monoclinic HfO₂"], "method": "Every value is calculated by DFT, and not measured, in the plane-wave PAW program VASP 6.6.1. The cell has 144 sites, on a lattice from r²SCAN in our DFT code, with one mean-value k-point, a cutoff of 410 eV and the PAW files Hf_sv_GW, O, S_GW and Ta_pv. The start is the lowest state of this charge in an earlier search of many sites, shapes and spins, in r²SCAN and HSE06. Its relaxation is in the meta-GGA r²SCAN, as a closed shell. That state's bonds, charges and core levels are used to choose at most three atoms, within 5.5 Å of the defect. On that structure, r²SCAN, the screened hybrid HSE06 and the GGA PBEsol give each one's binding energy as the difference of two total energies (ΔSCF), without and with a whole core hole. Its electron leaves the cell, the valence electrons relax, and the atoms and the other core electrons are held. The hole has no spin, and there is no spin–orbit coupling. Such an energy holds a constant of the PAW file, so only its shift is given, from a reference in the same supercell. Our own code aligns each cell with the perfect one by its far atoms' core levels, and takes out the potential of a charged defect's images, as Kumagai and Oba's point charges (Phys. Rev. B 89, 195205) in the crystal's calculated static permittivity. Bader charges are from critic2, with the smooth valence density summed in the whole density's basins, so they can differ from all-electron ones. The warm-ups start from neutral atoms' density, which in a charged cell draws a harmless warning from VASP's mixer (BRMIX).", "definitions": "A positive shift is to a higher binding energy. It's that between two peaks of one sample, with one Fermi level, in the limit of few defects. A defect that moves the Fermi level also moves all the peaks together, which isn't counted. A charged defect's own potential is counted, with no screening by free carriers or by a nearby defect of the other sign. The initial-state part is from the Kohn–Sham core level in the ground state, and the screening part is the rest, which is negative where the electrons screen the hole better than at the reference. The final state is the one that an SCF with a closed shell reached, and there are no satellites, widths or intensities. Few atoms lie beside a dilute defect, so a shift doesn't show that its peak could be seen. A small v is a vacancy.", "lab_check": "This method missed its lab check, whose mark was a mean miss of 25%. On 36 shifts of a host's atom with one or two known bonds changed, r²SCAN's mean miss was 0.63 eV, or 56% of the measured shifts' mean size (59% in HSE06 and 52% in PBEsol). Of the 34 that were measured at 0.3 eV or more, it gave 33 the right sign and 1 almost no shift, but it gave the smaller shift of Si–H in silicon the wrong sign. All are lines of O, C, Si, Ge or As, so no metal's line was checked, and none was measured at a lone defect in a bulk crystal. They are of the same bond at a surface, at an interface or in a film, where its strain, screening and charge differ. Our shift was too large in 13 of the 14 where our defect was charged (mostly O–H), and too small in 15 of the 22 where it was neutral. On 6 shifts between two forms of a guest, mostly in heavily doped or implanted samples, r²SCAN's mean miss was 2.55 eV (89%), with every sign right. Most of that miss is from two shifts in SiO₂ between forms of opposite charge, which it made about 2.5 times too large.", "known_error": "In our tests in r²SCAN, a cell about twice as large moved 35 shifts at 16 charged defects by a mean 0.02 eV (1.5% of their mean size) and at most 0.08, and 12 shifts at 6 neutral ones by a mean 0.04 eV (6%) and at most 0.15, at a deep defect in silicon. A cutoff of 600 eV with harder PAW files for the light elements moved 20 shifts by a mean 0.01 eV (0.7%). Like atoms' core levels in the perfect cells differ by up to 0.04 eV, and mostly by under 0.01, so a shift of under 0.1 eV means little. Searching 61 defects again, with three times the random moves, found a lower state at 7 of their 183 stable charges (4%).", "notes": ["A list of an atom's neighbours stops at twelve or fourteen, and may skip mere contacts, so more atoms can lie within its range of lengths.", "In our tests on a few gas molecules, the frozen core of this PAW file for S made S 2p shifts about 6% larger than all-electron ΔSCF's in PySCF.", "In our test on one pair of gas molecules, the frozen core of this PAW file for Ta made the Ta 4f shift 16% larger than all-electron ΔSCF's in PySCF.", "In our tests on a few gas molecules, this PAW file for Hf, with its frozen core, made Hf 4f shifts from the HfO₂ molecule's line about 0.3 eV (19%) larger than all-electron ΔSCF's in PySCF."], "lines": [{"line": "S 2p", "atom": "S1", "which": "the defect's own S", "neighbours_in_r²SCAN": "1 Ta at 2.32 Å, 4 Hf at 2.40 to 3.21 Å and 8 O at 2.64 to 2.99 Å", "Bader_charge_in_r²SCAN_e": -1.03, "against": "the line of S_O(0) in the same crystal", "shift_eV": {"r²SCAN": 0.48, "HSE06": 0.5, "PBEsol": 0.45}, "agreement_between_methods": "The three methods agree on the sign. They span 0.05 eV, or 10% of their mean size.", "parts_in_r²SCAN_eV": {"initial_state": 0.56, "screening": -0.08}, "alignment_and_images_included_in_r²SCAN_eV": 0.13, "reference_sites_in_r²SCAN": [{"neighbours": "5 Hf at 2.37 to 3.18 Å and 8 O at 2.68 to 3.00 Å", "Bader_charge_e": -1.11}]}, {"line": "Ta 4f", "atom": "Ta2", "which": "the defect's own Ta", "neighbours_in_r²SCAN": "6 O at 1.95 to 2.25 Å and 1 S at 2.32 Å", "Bader_charge_in_r²SCAN_e": 2.8, "against": "the line of Ta_Hf(+1) in the same crystal", "shift_eV": {"r²SCAN": -0.42, "HSE06": -0.45, "PBEsol": -0.4}, "agreement_between_methods": "The three methods agree on the sign. They span 0.05 eV, or 12% of their mean size.", "parts_in_r²SCAN_eV": {"initial_state": -0.25, "screening": -0.17}, "alignment_and_images_included_in_r²SCAN_eV": 0.07, "reference_sites_in_r²SCAN": [{"neighbours": "7 O at 1.94 to 2.21 Å", "Bader_charge_e": 2.94}]}, {"line": "Hf 4f", "atom": "Hf10", "which": "the Hf whose bonds the defect changes most, or one of several such, which is on or near a site of its own, 2.6 Å from the nearest part of the defect", "neighbours_in_r²SCAN": "6 O at 2.03 to 2.25 Å and 1 S at 2.55 Å", "Bader_charge_in_r²SCAN_e": 2.59, "against": "the line of Hf in the perfect crystal", "shift_eV": {"r²SCAN": 0.14, "HSE06": 0.15, "PBEsol": 0.13}, "agreement_between_methods": "The three methods agree on the sign. They span 0.02 eV, or 14% of their mean size.", "parts_in_r²SCAN_eV": {"initial_state": 0.29, "screening": -0.15}, "alignment_and_images_included_in_r²SCAN_eV": 0.19, "reference_sites_in_r²SCAN": [{"neighbours": "7 O at 2.04 to 2.25 Å", "Bader_charge_e": 2.65}]}], "structure_in_r²SCAN": {"shape": "One S lies 0.69 Å from a 3-fold site of O, with 1 Ta at 2.32 Å, 2 Hf at 2.40 to 2.55 Å and 9 O at 2.64 to 3.00 Å. One Ta lies on a 7-fold site of Hf, with 6 O at 1.95 to 2.25 Å and 1 S at 2.32 Å. Those two atoms are 2.32 Å apart. The site of O that holds S is of kind 2 of 2, which has 3 Hf at 2.04 to 2.14 Å in the perfect crystal.", "largest_force_eV_per_Å": 0.02, "triplet_above_the_closed_shell_at_this_structure_and_k_point_eV": 3.46, "nearest_and_most_shifted_atoms": {"columns": "atom, x, y and z (Å from the defect's middle), Bader charge (e), and initial-state shift (eV; Hf 4f, O 1s, S 2p and Ta 4f) from its own site in the perfect crystal, or for one of the defect's own atoms from its reference", "rows": ["S1 0.537 1.021 -0.123 -1.03 +0.56", "Ta2 -0.537 -1.020 0.123 +2.80 -0.25", "O3 1.213 -1.866 0.288 -1.25 +0.83", "O4 -1.035 -2.324 -1.299 -1.31 +0.72", "O5 -1.481 -2.409 1.262 -1.31 +0.74", "O6 -2.005 0.193 1.011 -1.32 +0.38", "O7 0.173 -0.447 2.117 -1.27 +0.23", "O8 -1.482 0.122 -1.563 -1.33 +0.42", "Hf9 2.766 1.875 -0.372 +2.56 +0.12", "Hf10 0.056 1.392 -2.601 +2.59 +0.29", "O11 1.523 3.475 0.234 -1.28 +0.06", "O12 -1.057 2.948 -1.416 -1.35 +0.13", "O13 1.831 2.393 -2.276 -1.29 +0.22", "O14 3.198 0.319 1.033 -1.35 +0.21", "O15 -1.474 2.791 1.229 -1.35 +0.13", "Hf16 -0.785 1.307 2.618 +2.65 +0.29", "Hf17 2.052 -1.250 2.244 +2.66 +0.36", "Hf18 2.513 -3.418 -0.407 +2.66 +0.34", "O19 3.745 2.840 1.243 -1.34 +0.33"]}, "references": {"S_O(0)": "One S lies 0.70 Å from a 3-fold site of O, with 4 Hf at 2.37 to 3.05 Å and 8 O at 2.68 to 3.00 Å. The site of O that holds S is of kind 2 of 2, which has 3 Hf at 2.04 to 2.14 Å in the perfect crystal.", "Ta_Hf(+1)": "One Ta lies on a 7-fold site of Hf, with 7 O at 1.94 to 2.21 Å."}, "primitive_cell_Å": ["5.1136 0.0000 -0.0068", "0.0000 5.1816 0.0000", "-0.8647 0.0000 5.2237"], "supercell_matrix": [[-1, 2, -1], [1, 2, 1], [2, -1, -1]], "nearest_image_Å": 12.4}, "run_times": ["r²SCAN relaxation in VASP, with core levels and a triplet's single point, 3 runs (144 atoms): 564 to 1,043 s each on 16 vCPUs (AMD EPYC, Intel Xeon).", "r²SCAN relaxation of the perfect cell in VASP, with core levels and Bader charges (144 atoms): 341 s on 16 vCPUs (AMD EPYC).", "r²SCAN single point in VASP, and its Bader charges in critic2, 4 runs (144 atoms): 268 to 348 s each on 16 vCPUs (AMD EPYC, Intel Xeon).", "r²SCAN single points without a core hole and with each, in VASP, from a semilocal warm-up, 5 runs (144 atoms): 305 to 2,055 s each on 16 vCPUs (AMD EPYC, Intel Xeon).", "HSE06 single point without a core hole, in VASP, from a semilocal warm-up, 4 runs (144 atoms): 1,096 to 1,951 s each on 16 vCPUs (AMD EPYC, Intel Xeon).", "HSE06 single point with a core hole, in VASP, from a semilocal warm-up, 8 runs (144 atoms): 1,188 to 2,804 s each on 16 vCPUs (AMD EPYC, Intel Xeon).", "PBEsol single points without a core hole and with each, in VASP, from a semilocal warm-up, 5 runs (144 atoms): 185 to 711 s each on 16 vCPUs (AMD EPYC).", "PBEsol single point without a core hole, in VASP, from a semilocal warm-up (144 atoms): 222 s on 16 vCPUs (AMD EPYC)."]}